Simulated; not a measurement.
{"formula": "V2MnRu", "space_group": "Fm-3m", "property": "relaxed structure and formation energy", "method": {"name": "r²SCAN", "program": "dft", "known_error": "On magnetic metals in our tests, it missed measured formation enthalpies by 0.08 eV per atom and volumes by 2% on average. Its competing phases and elements may have used any of our builds. Put on one zero, their energies agreed within 0.13 meV per atom in nine of ten, but about one magnetic run in fifty ended in another state."}, "notes": ["A learned potential took the relaxation's first steps, and DFT finished it. No distortion of lower symmetry was looked for, except any that an order of spins or orbitals brings, so the crystal may be unstable against one.", "The hull is built from a list of measured and predicted phases of these elements, in the same method. Most of those were relaxed by a learned potential and then loosely by DFT, which in a few left the potential's cell as it was.", "In our tests the cohesive energies of 22 transition metals missed by 0.4 eV per atom on average, and a compound carries its elements' errors in proportion.", "The states at the Fermi level are averaged over about 0.1 eV.", "The formation energy is relative to bcc V, antiferromagnetic δ-Mn (lower in r²SCAN than its usual form) and hcp Ru.", "The relaxed crystal is itself among the listed phases, one from the Materials Project.", "r²SCAN can give a metal moments that are too large, or that the real one lacks, and can choose the wrong order."], "caution": "Some of these results are doubtful; see the notes after them.", "values": {"formation_energy_eV_per_atom": -0.253, "energy_above_hull_meV_per_atom": 48, "cohesive_energy_eV_per_atom": 4.97, "band_gap_eV": 0.0, "states_at_fermi_level_per_eV_per_atom": 0.76, "unenhanced_sommerfeld_coefficient_mJ_per_K2_per_mol_of_atoms": 1.79, "density_g_per_cm3": 7.97, "volume_Å3_per_atom": 13.43, "magnetic_order": "ferrimagnetic", "kind_of_order_is_decided_in_this_method": true, "net_moment_μB_per_formula_unit": 0.03, "dimensions_of_bonding": 3, "is_polar": false, "nearest_neighbours_Å": {"V–Mn": 2.59, "V–Ru": 2.59}, "neighbours": {"V": "4 Ru at 2.59 Å, 4 Mn at 2.59 Å and 6 V at 2.99 Å", "Mn": "8 V at 2.59 Å and 6 Ru at 2.99 Å", "Ru": "8 V at 2.59 Å and 6 Mn at 2.99 Å"}, "lowest_mixture_of_other_formulas": [{"formula": "VMn", "space_group": "Pm-3m", "share_of_atoms": 0.4, "formation_energy_eV_per_atom": -0.224, "structure_is_from": "the Materials Project"}, {"formula": "V2Ru", "space_group": "I4/mmm", "share_of_atoms": 0.3, "formation_energy_eV_per_atom": -0.374, "structure_is_from": "OQMD"}, {"formula": "V2MnRu3", "space_group": "P4/mmm", "share_of_atoms": 0.3, "formation_energy_eV_per_atom": -0.332, "structure_is_from": "OQMD"}], "energy_above_that_mixture_meV_per_atom": 48}, "structure": {"cell": {"a": 5.989}, "sites": [["V", "8c", 0.25, 0.25, 0.25], ["Mn", "4a", 0, 0, 0], ["Ru", "4b", 0.5, 0.5, 0.5]], "relaxed_in": "r²SCAN", "before_relaxation": {"source": "a calculated one from the Alexandria database", "space_group": "Fm-3m", "cell": {"a": 5.896}, "sites": [["V", "8c", 0.25, 0.25, 0.25], ["Mn", "4a", 0, 0, 0], ["Ru", "4b", 0.5, 0.5, 0.5]]}}, "notes_on_the_results": {"notes": ["Another structure of this formula, one from OQMD in space group P4/mmm, lies 14 meV per atom below the crystal. That structure has a formation energy of −0.267 eV per atom and 13.3 Å³ per atom, and is listed with 4 atoms in its primitive cell. On its own mesh of k-points, that structure's gap is zero in r²SCAN."]}, "run_times": {"relaxation_and_ground_state": ["The learned potential PET-OMat, first guess at the structure, which DFT may not use (4 atoms): 8 s on 4 vCPUs (AMD EPYC).", "r²SCAN single point, 3 runs (spin-polarised): from 6 s (4 atoms, 6×6×6 k-mesh) to 4.9 min (8 atoms, 432 k-points, light settings) on 4 vCPUs (AMD EPYC), summing to 9.6 min.", "r²SCAN relaxation, 3 runs (4 atoms): from 5 s (9×9×9 k-mesh, 5 steps) to 10 s (16×16×16 k-mesh, 4 steps) on 4 vCPUs (AMD EPYC), summing to 24 s.", "r²SCAN relaxation (4 atoms, 16×16×16 k-mesh, spin-polarised, 5 steps): 10 s on 16 vCPUs (AMD EPYC).", "r²SCAN single point, 8 runs (light settings): from 4 s (4 atoms, 9×9×9 k-mesh, spin-polarised) to 24 s (8 atoms, 432 k-points, spin-polarised) on 4 vCPUs (AMD EPYC), summing to 69 s.", "r²SCAN single point with band energies (4 atoms, 16×16×16 k-mesh, bands at 145 k-points, spin-polarised): 11 s on 4 vCPUs (AMD EPYC).", "Together these used 48 vCPU-minutes."]}}